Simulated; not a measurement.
{"formula": "Cs3V2Cl9", "space_group": "P6_3/mmc", "property": "band gap and magnetic moments under pressure", "method": {"name": "r²SCAN+U+rVV10 (U = 1 eV on V), from cells of slightly less and more volume with the shape and atoms relaxed, at 0 K", "program": "dft", "known_error": "In our tests of r²SCAN on nine mostly stiff crystals without moments, the gap's dE/d ln V was on average 1.0 eV from the measured one and its dE/dP 7 meV per GPa, though a soft crystal's error per GPa can be many times that, and those tests say nothing of a magnet's slopes."}, "notes": ["The remaining notes are on the crystal's structure and ground state.", "In our tests on five chlorides and bromides, the gap in r²SCAN with a U was up to 1.5 eV too narrow.", "r²SCAN+U+rVV10 can choose the wrong magnetic order, or give one to a crystal that really has none."], "caution": "Some of these results are doubtful; see the notes after them.", "values": {"gap_slope_with_pressure_meV_per_GPa": -66.8, "gap_slope_with_log_volume_eV": 1.11, "least_direct_gap_slope_with_log_volume_eV": 0.78, "log_moment_slope_with_log_volume": 0.02, "hydrostatic_bulk_modulus_GPa": 16.6}, "structure": {"cell": {"a": 7.19, "c": 17.747}, "sites": [["Cs", "2b", 0, 0, 0.25], ["Cs", "4f", "1/3", "2/3", 0.0799], ["V", "4f", "1/3", "2/3", 0.6569], ["Cl", "6h", 0.5152, 0.0304, 0.25], ["Cl", "12k", 0.1748, 0.3496, 0.5899]], "relaxed_in": "r²SCAN+U+rVV10 (U = 1 eV on V)", "starting_structure": "a calculated one from the Materials Project"}, "ground_state": {"method": "r²SCAN+U+rVV10", "program": "dft", "energy_above_hull_meV_per_atom": 0, "band_gap_eV": 1.41, "magnetic_order": "antiferromagnetic", "kind_of_order_is_decided_in_this_method": false}, "notes_on_the_results": {"notes": ["With 2% less and more volume (steps of 0.02 in ln V), and the shape and atoms relaxed, in the same magnetic order, the pressure changes by +0.36 and −0.31 GPa, which is a bulk modulus of 16.6 GPa. Each 1% of volume changes a by 0.32% and c by 0.36%.", "The r²SCAN+U+rVV10 gap changes by −23 meV when squeezed and by +21 meV when stretched, so dE/d ln V is 1.11 eV and dE/dP is −66.8 meV per GPa.", "The least direct gap changes by −16 meV when squeezed and by +15 meV when stretched, so its dE/d ln V is 0.78 eV and its dE/dP is −47.1 meV per GPa.", "The integral of the spin density's size, which is 0.32 μB per atom, changes by −0.05% when squeezed and by +0.04% when stretched, so d ln m/d ln V is 0.02.", "A slope of under 1 eV in the volume is within the method's error, so even its sign is unsure.", "The remaining notes are on the crystal's structure and ground state.", "The magnetic order is undecided, since the lowest states are too close to rank with confidence.", "The gap depends on the order: in r²SCAN+U+rVV10 and on the same k-points, another state, with a net moment of 4.0 μB per formula unit, has a gap that is 0.28 eV narrower."]}, "run_times": {"this_property": ["r²SCAN+U+rVV10 relaxation in a fixed cell, 5 runs (28 atoms, 81 k-points, spin-polarised): from 32 s (2 steps) to 84 s (5 steps) on 16 vCPUs (AMD EPYC), summing to 4.9 min.", "r²SCAN+U+rVV10 single point with band energies, 3 runs (28 atoms, 81 k-points, bands at 14 k-points, spin-polarised): 26 to 29 s each on 16 vCPUs (AMD EPYC), summing to 82 s.", "Together these used 1.7 vCPU-hours."]}}